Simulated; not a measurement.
{"conductor": "NbP (TaAs type)", "space_group": "I4_1md (109)", "shape": "a free-standing (112) film whose faces are the two unlike sides of one cut, with the upper ending in Nb", "atoms_in_the_bare_cut's_repeat": "Nb6P6", "cover_on_the_upper_face": "F", "nominal_thickness_nm_at_r²SCAN's_lattice": 0.66, "series": ["The (112) films of NbP (TaAs type) whose faces are the two unlike sides of one cut, with the upper ending in Nb, with F on the upper face", "Covers on the 0.66 nm (112) film of NbP (TaAs type) whose faces are the two unlike sides of one cut, with the upper ending in Nb"], "about": "The ballistic conductance counts the channels that are open along the current, with the atoms at rest. It's the most that this perfect periodic structure could pass, with ideal contacts, and isn't a resistivity: a real line conducts far less once it's longer than a mean free path, and roughness can scatter its surface's states most.", "method": "Plane-wave PAW DFT in VASP, in r²SCAN, PBEsol, RPBE and PBEsol+SOC, at 450 eV, with the datasets F, P and Nb_pv, about 13 Å of vacuum and no dipole correction. The structure is r²SCAN's, and in PBEsol and RPBE it's scaled evenly to that method's own bulk volume, without being relaxed again. PBEsol+SOC adds spin–orbit coupling to PBEsol's converged potential, without further self-consistency. The self-consistent run, which gives the work function, has a Gaussian smearing of 0.06 eV, and k-points that span 60 Å or more. In its fixed potential we took the bands and their slopes at 260 k-points in r²SCAN. Our own script then continued each level linearly across its cell of that mesh, found the chemical potential at 300 K, and averaged the number of open channels over the electrons' energies. The bulk's values are calculated likewise, along the same direction, with our tests' finer mesh and shorter step, which may still leave them a few per cent too high. The nominal thickness is that of a layer that holds the conductor's atoms at the bulk's mean volume for an atom. The adsorption energy is over the bare film and half of a molecule of F2, at 0 K and with no zero-point energy, so a negative one binds. 1 fΩ m² is 10⁻¹⁵ Ω m², and one quantum is 77.5 µS.", "structure_found_by": "It's a flat cut through the crystal. It keeps r²SCAN's bulk lattice along its plane, in the shortest repeat. PBEsol relaxed all its atoms, both as cut and from a shaken start with no symmetry. The shaken one ended no lower, to within 5 meV, so r²SCAN then relaxed the other. Longer repeats and other packings weren't searched, so it needn't be the lowest form, and a real film might reconstruct or break up. One F atom in each repeat was then set on the upper face at 6 places in turn, and the whole film was shaken and relaxed in PBEsol. Those ended up to 0.32 eV apart, and r²SCAN relaxed the lowest, in any symmetry that it nearly had and that cost it no energy. Other coverages, other orders and starts beneath the face weren't tried. The cover has one atom in each repeat of the bare film, or 3.4 per nm². It's perfectly ordered, so it changes the bands but scatters nothing. Its atoms lie 4.7 Å apart, in rows that are 6.2 Å apart and run at 0° to [1-10] and 90° to [11-1]. r²SCAN's relaxation has 0.1 eV of smearing, and k-points that span 40 Å or more. With those it also tried a start with parallel moments and one with mixed signs. The cell is 0.008 eV lower with moments, so it was relaxed again with them, and the other methods start from those. Each method's final run also started from larger moments, whose state is taken, with no further relaxation, if it's over 3 meV lower. Another magnetic order may be lower still. The bare film, with which it's compared, is magnetic.", "tests": "Our sums gave free electrons' exact conductance within 1% in one, two and three dimensions, but they can miscount at a node or a small gap, usually upwards, unless the mesh there is very fine. Several metals' bulk conductances are within about 1% of those that a second code, our DFT code, gave by another method, and CoSi's and CuAl2's within 3%. A finer mesh moved most tested bulks' by at most about 1%. In seven films, of Cu, Ru, Mo, NiAl, MoP, CoSi and NbAs, a cutoff of 600 eV, 5 Å more vacuum, denser k-points or a finer mesh for the bands moved r²SCAN's conductance by at most 1.1%, its excess energy by 0.4% and its work function by 0.03 eV (0.7%). ", "lab_check": "The conductance hasn't been checked against measurements. The work functions missed our check, on 24 clean faces of ten elements, in films of 1.5 nm or more, against Derry, Kern and Worth's recommended values (as arXiv:1902.07811 quotes them). On average r²SCAN's were 0.28 eV (5.9%) off, PBEsol's 0.20 eV (4.2%) and RPBE's 0.41 eV (8.7%), mostly too low, where our mark was 5%. Their changes between faces were 38 to 43% off, against a mark of 35%, though about 89% had the right sign.", "doubts": ["Some of these results are doubtful; see the notes after them."], "results": {"r²SCAN": {"ballistic_conductance_along": {"[1-10]": {"in_quanta_of_2e2_over_h_per_nm_of_width": 2.59, "per_area_of_the_cross_section_per_fOhm_m2": 0.306, "the_bulk's_per_fOhm_m2": 0.0623, "over_the_bulk's": 4.91, "over_the_bare_film's": 2.14, "quanta_with_the_chemical_potential_shifted_by_eV": {"-0.2": 1.6, "-0.1": 1.92, "+0.1": 2.55, "+0.2": 2.69}, "percent_in_the_up_spin": 72, "conductivity_over_the_bulk's_if_all_states_had_one_lifetime": 1.94}, "[11-1]": {"in_quanta_of_2e2_over_h_per_nm_of_width": 1.6, "per_area_of_the_cross_section_per_fOhm_m2": 0.188, "the_bulk's_per_fOhm_m2": 0.035, "over_the_bulk's": 5.38, "over_the_bare_film's": 1.24, "quanta_with_the_chemical_potential_shifted_by_eV": {"-0.2": 1.96, "-0.1": 1.57, "+0.1": 1.2, "+0.2": 1.42}, "percent_in_the_up_spin": 60, "conductivity_over_the_bulk's_if_all_states_had_one_lifetime": 2.39}}, "density_of_states_at_the_chemical_potential_per_eV_and_atom_of_the_conductor": 0.625, "the_bulk's_density_of_states": 0.0444, "mean_of_the_two_faces'_work_functions_eV": 4.49, "adsorption_energy_eV_per_atom": -4.89, "moments_in_the_atoms'_spheres_muB": {"least": -0.02, "most": 0.4, "sum": 0.7}, "another_state_of_the_spins": {"from": "larger starting moments", "the_cell's_energy_over_the_state_above_eV": -0.001, "moments_muB": {"least": -0.02, "most": 0.42, "sum": 0.9}}}, "PBEsol": {"lengths_scaled_by": 0.9912, "ballistic_conductance_along": {"[1-10]": {"in_quanta_of_2e2_over_h_per_nm_of_width": 2.89, "per_area_of_the_cross_section_per_fOhm_m2": 0.344, "the_bulk's_per_fOhm_m2": 0.0672, "over_the_bulk's": 5.11, "over_the_bare_film's": 0.621, "quanta_with_the_chemical_potential_shifted_by_eV": {"-0.2": 1.54, "-0.1": 2.14, "+0.1": 3.88, "+0.2": 3.41}, "conductivity_over_the_bulk's_if_all_states_had_one_lifetime": 1.95}, "[11-1]": {"in_quanta_of_2e2_over_h_per_nm_of_width": 2.53, "per_area_of_the_cross_section_per_fOhm_m2": 0.301, "the_bulk's_per_fOhm_m2": 0.0378, "over_the_bulk's": 7.98, "over_the_bare_film's": 0.743, "quanta_with_the_chemical_potential_shifted_by_eV": {"-0.2": 1.87, "-0.1": 1.94, "+0.1": 2.72, "+0.2": 1.92}, "conductivity_over_the_bulk's_if_all_states_had_one_lifetime": 4.51}}, "density_of_states_at_the_chemical_potential_per_eV_and_atom_of_the_conductor": 0.757, "the_bulk's_density_of_states": 0.0478, "mean_of_the_two_faces'_work_functions_eV": 4.52, "adsorption_energy_eV_per_atom": -4.78, "moments_in_the_atoms'_spheres_muB": "none"}, "RPBE": {"lengths_scaled_by": 1.0047, "ballistic_conductance_along": {"[1-10]": {"in_quanta_of_2e2_over_h_per_nm_of_width": 2.8, "per_area_of_the_cross_section_per_fOhm_m2": 0.329, "the_bulk's_per_fOhm_m2": 0.0644, "over_the_bulk's": 5.1, "over_the_bare_film's": 0.804, "quanta_with_the_chemical_potential_shifted_by_eV": {"-0.2": 1.4, "-0.1": 1.96, "+0.1": 3.43, "+0.2": 3.36}, "percent_in_the_up_spin": 58, "conductivity_over_the_bulk's_if_all_states_had_one_lifetime": 1.99}, "[11-1]": {"in_quanta_of_2e2_over_h_per_nm_of_width": 2.33, "per_area_of_the_cross_section_per_fOhm_m2": 0.274, "the_bulk's_per_fOhm_m2": 0.0364, "over_the_bulk's": 7.52, "over_the_bare_film's": 0.691, "quanta_with_the_chemical_potential_shifted_by_eV": {"-0.2": 1.92, "-0.1": 1.88, "+0.1": 2.47, "+0.2": 1.98}, "percent_in_the_up_spin": 55, "conductivity_over_the_bulk's_if_all_states_had_one_lifetime": 4.28}}, "density_of_states_at_the_chemical_potential_per_eV_and_atom_of_the_conductor": 0.759, "the_bulk's_density_of_states": 0.0503, "mean_of_the_two_faces'_work_functions_eV": 4.33, "adsorption_energy_eV_per_atom": -4.45, "moments_in_the_atoms'_spheres_muB": {"least": -0.01, "most": 0.16, "sum": 0.21}}, "PBEsol+SOC": {"lengths_scaled_by": 0.9912, "ballistic_conductance_along": {"[1-10]": {"in_quanta_of_2e2_over_h_per_nm_of_width": 2.86, "per_area_of_the_cross_section_per_fOhm_m2": 0.34, "the_bulk's_per_fOhm_m2": 0.0602, "over_the_bulk's": 5.65, "over_the_bare_film's": 0.625, "quanta_with_the_chemical_potential_shifted_by_eV": {"-0.2": 1.55, "-0.1": 2.12, "+0.1": 3.86, "+0.2": 3.39}, "conductivity_over_the_bulk's_if_all_states_had_one_lifetime": 2.25}, "[11-1]": {"in_quanta_of_2e2_over_h_per_nm_of_width": 2.41, "per_area_of_the_cross_section_per_fOhm_m2": 0.286, "the_bulk's_per_fOhm_m2": 0.0344, "over_the_bulk's": 8.33, "over_the_bare_film's": 0.769, "quanta_with_the_chemical_potential_shifted_by_eV": {"-0.2": 1.86, "-0.1": 1.91, "+0.1": 2.59, "+0.2": 1.9}, "conductivity_over_the_bulk's_if_all_states_had_one_lifetime": 5.03}}, "density_of_states_at_the_chemical_potential_per_eV_and_atom_of_the_conductor": 0.75, "the_bulk's_density_of_states": 0.0472}}, "agreement_on_the_conductance_per_area": {"[1-10]": {"range_across_methods_as_percent_of_their_mean": 12, "it_is": "above the bulk's in every method"}, "[11-1]": {"range_across_methods_as_percent_of_their_mean": 43, "it_is": "above the bulk's in every method"}}, "inside_the_film": {"about": "In r²SCAN. The shares of the conductance along [1-10] weigh each state by its projections on the atoms' spheres, which favour d orbitals.", "layers": 6, "spacings_of_the_top_layers_in_the_bulk_and_here_A": [[0.363, 0.197], [1.827, 1.91], [0.363, 0.355]], "the_cover": {"atoms_per_nm2": 3.4, "height_over_the_conductor's_highest_atom_A": 1.41, "bonds_within_1.25_times_its_shortest_A": {"Nb": [2.15, 2.18]}, "percent_of_the_conductance": 0.9}, "percent_of_the_conductance_by_layer_from_the_top": [["Nb2", 41.1], ["P2", 2.7], ["Nb2", 16.5], ["P2", 0.9], ["Nb2", 35.2], ["P2", 2.8]]}, "structure_in_r²SCAN": {"repeat_A": [[4.7377, 0.0, 0.0], [0.0, 6.2069, 0.0]], "currents'_directions": {"[1-10]": [1.0, 0.0, 0.0], "[11-1]": [0.0, -1.0, 0.0]}, "atoms_A": [["P", 1.16, 4.041, 7.426], ["P", 2.463, 0.935, 7.428], ["Nb", 3.58, 4.941, 7.917], ["Nb", 0.044, 1.841, 7.927], ["P", 3.598, 3.169, 9.663], ["P", 0.015, 0.062, 9.659], ["Nb", 1.218, 4.049, 10.017], ["Nb", 2.385, 0.966, 10.017], ["P", 1.255, 2.245, 12.009], ["P", 2.396, 5.406, 11.845], ["Nb", 3.645, 3.257, 12.116], ["Nb", 0.047, 0.004, 12.132], ["F", -0.136, 4.594, 13.544]], "their_moments_muB": [-0.01, 0.0, 0.07, 0.1, -0.02, 0.0, -0.02, 0.0, -0.02, -0.01, 0.38, 0.08, 0.0]}, "notes_on_the_results": {"doubts": ["It has moments in r²SCAN, unlike the bulk in these runs. r²SCAN tends to overestimate a metal's moments, so they may be too large or spurious.", "The methods differ by over half on the largest moment, which is part of their spread.", "In r²SCAN two starts ended in different states of the spins. "]}, "run_times": ["r²SCAN relaxation of a bulk crystal, in VASP, 2 runs (4 atoms): 45 to 303 s each on 16 vCPUs (AMD EPYC, Intel Xeon).", "r²SCAN bands of a bulk crystal, in VASP (4 atoms): 7,764 s on 32 vCPUs (AMD EPYC).", "PBEsol relaxation of a bulk crystal, in VASP, 2 runs (4 atoms): 20 to 93 s each on 16 vCPUs (AMD EPYC).", "PBEsol bands of a bulk crystal, in VASP (4 atoms): 2,304 s on 32 vCPUs (AMD EPYC).", "RPBE relaxation of a bulk crystal, in VASP, 2 runs (4 atoms): 23 to 115 s each on 16 vCPUs (AMD EPYC).", "RPBE bands of a bulk crystal, in VASP (4 atoms): 3,705 s on 32 vCPUs (AMD EPYC).", "PBEsol bands with spin–orbit coupling of a bulk crystal, in VASP (4 atoms): 16,345 s on 32 vCPUs (Intel Xeon).", "PBEsol relaxation of a film, in VASP, 9 runs (12 to 13 atoms): 150 to 2,015 s each on 16 vCPUs (AMD EPYC, Intel Xeon).", "r²SCAN relaxation of a film, in VASP, 4 runs (12 to 13 atoms): 904 to 3,276 s each on 16 vCPUs (AMD EPYC, Intel Xeon).", "r²SCAN single point of a film, in VASP, 7 runs (12 to 13 atoms): 799 to 2,818 s each on 16 vCPUs (AMD EPYC, Intel Xeon).", "r²SCAN bands of a film, in VASP, 2 runs (12 to 13 atoms): 3,979 to 8,758 s each on 16 vCPUs (AMD EPYC, Intel Xeon).", "r²SCAN single point of a bulk crystal, in VASP (4 atoms): 1,030 s on 16 vCPUs (AMD EPYC).", "PBEsol bands of a film, in VASP, 2 runs (12 to 13 atoms): 2,097 to 3,417 s each on 16 vCPUs (AMD EPYC, Intel Xeon).", "PBEsol single point of a film, in VASP, 3 runs (12 to 13 atoms): 429 to 1,217 s each on 16 vCPUs (AMD EPYC, Intel Xeon).", "PBEsol single point of a bulk crystal, in VASP (4 atoms): 200 s on 16 vCPUs (Intel Xeon).", "RPBE bands of a film, in VASP, 2 runs (12 to 13 atoms): 2,668 to 4,574 s each on 16 vCPUs (AMD EPYC).", "RPBE single point of a film, in VASP, 3 runs (12 to 13 atoms): 465 to 876 s each on 16 vCPUs (AMD EPYC).", "RPBE single point of a bulk crystal, in VASP (4 atoms): 369 s on 16 vCPUs (AMD EPYC).", "PBEsol bands with spin–orbit coupling of a film, in VASP, 2 runs (12 to 13 atoms): 3,889 to 6,418 s each on 16 vCPUs (AMD EPYC).", "PBEsol relaxation of a film, in VASP, which ended unfinished, 2 runs (13 atoms): 2,848 to 2,915 s each on 16 vCPUs (AMD EPYC).", "r²SCAN relaxation of a molecule, in VASP, 2 runs (2 atoms): 22 to 31 s each on 16 vCPUs (AMD EPYC).", "r²SCAN single point of a molecule, in VASP (2 atoms): 42 s on 16 vCPUs (AMD EPYC).", "PBEsol relaxation of a molecule, in VASP, 2 runs (2 atoms): 6 to 47 s each on 16 vCPUs (AMD EPYC).", "PBEsol single point of a molecule, in VASP (2 atoms): 12 s on 16 vCPUs (AMD EPYC).", "RPBE relaxation of a molecule, in VASP, 2 runs (2 atoms): 8 to 17 s each on 16 vCPUs (AMD EPYC).", "RPBE single point of a molecule, in VASP (2 atoms): 12 s on 16 vCPUs (AMD EPYC)."]}